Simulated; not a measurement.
{"formula": "LaYNi4", "space_group": "F-43m", "property": "plasma frequency and Fermi velocity", "method": {"name": "r²SCAN", "program": "The DFT code and BoltzTraP2 26.3.1", "known_error": "In our tests on 28 metals, its plasma frequencies missed the measured ones by 13% in the median and were mostly too high, most of all in the magnets Fe and FeSn, at 1.7 and 2.6 times the measured."}, "notes": ["BoltzTraP2 interpolated the bands from 511 irreducible k-points. The sums over the Fermi surface are at 300 K, without spin–orbit coupling. The plasma frequency is Drude's, unscreened. All electrons are taken to have one mean free path λ, which isn't calculated. Correlations that make electrons heavier are left out."], "values": {"plasma_frequency_eV": 2.93, "rms_fermi_velocity_1e5_m_per_s": 3.56, "resistivity_times_mean_free_path_1e-16_ohm_m2": 21.4}, "structure": {"cell": {"a": 7.218}, "sites": [["La", "4a", 0, 0, 0], ["Y", "4c", 0.25, 0.25, 0.25], ["Ni", "16e", 0.6242, 0.6242, 0.6242]], "relaxed_in": "r²SCAN", "starting_structure": "a calculated one from the Alexandria database"}, "ground_state": {"method": "r²SCAN", "program": "dft", "energy_above_hull_meV_per_atom": 30, "magnetic_order": "none"}, "notes_on_the_results": {"notes": ["On their own k-mesh, these sums have 0.41 states per eV and atom at the Fermi level."]}, "run_times": {"this_property": ["r²SCAN single point with band energies, 6 runs (6 atoms, 8×8×8 k-mesh): from 10 s (bands at 35 k-points) to 34 s (bands at 320 k-points) on 4 vCPUs (AMD EPYC), summing to 2.4 min.", "r²SCAN single point with band energies (6 atoms, 8×8×8 k-mesh, bands at 511 k-points): 11 s on 16 vCPUs (AMD EPYC).", "BoltzTraP2, band interpolation and Boltzmann transport, 4 runs (6 atoms, 7 bands): from 5 s (35 irreducible k-points) to 11 s (511 irreducible k-points) on 4 vCPUs (AMD EPYC), summing to 28 s.", "Together these used 14 vCPU-minutes."]}}